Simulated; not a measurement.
{"title": "an adsorbed AlBr taking Br from the terrace, and leaving as AlBr₂, on RuAl(110) with 1 Br on the cell's terrace", "sort": "a metal adatom's uptake of a ligand, and its desorption", "process": "chemical etching, by neutral molecules or atoms in a vacuum, with no ions, light or solvent", "equation": "*AlBr + *Br → AlBr₂(g)", "notation": "A star marks an atom or group that is bound to the metal, and (g) one molecule in the gas. The adatom is written with every ligand that touches it, whether or not that also touches the terrace.", "surface": "RuAl(110), with one Al adatom as *AlBr, and 1 further Br on the terrace in each cell (1.0 per nm²). A learned potential relaxed 240 arrangements, and DFT 3 of the lowest that have just those ligands on the adatom, a further Br near it and a whole terrace. The lowest that kept those ligands and the terrace in DFT is used, and another form may be lower.", "series": [{"series": "A metal's adatom takes a ligand from the terrace and desorbs (the element that it takes: Br; the atoms of that element that it already has: 1; its other ligands, which are O atoms: 0; the atoms of that element on the cell's terrace: 1)", "what_changes": "the metal and its face", "here": "Al on RuAl(110)"}, {"series": "A metal's adatom takes a ligand from the terrace and desorbs (the metal and its face: Al on RuAl(110); the atoms of that element that it already has: 1; its other ligands, which are O atoms: 0; the atoms of that element on the cell's terrace: 1)", "what_changes": "the element that it takes", "here": "Br"}, {"series": "A metal's adatom takes a ligand from the terrace and desorbs (the metal and its face: Al on RuAl(110); the element that it takes: Br; its other ligands, which are O atoms: 0; the atoms of that element on the cell's terrace: 1)", "what_changes": "the atoms of that element that it already has", "here": 1}, {"series": "A metal's adatom takes a ligand from the terrace and desorbs (the metal and its face: Al on RuAl(110); the element that it takes: Br; the atoms of that element that it already has: 1; its other ligands, which are O atoms: 0)", "what_changes": "the atoms of that element on the cell's terrace", "here": 1}], "method": {"slab": "The slab was cut from the bulk crystal, with 4 atomic layers. The lowest 2 are held at the bulk's places. For this record DFT relaxed all but the 32 held atoms of the slab's 67 (Al₃₃Ru₃₂Br₂), in a periodic cell of 11.91 by 10.31 Å at 125° (1.00 nm²) that is 22.5 Å high.", "dft": "Plane-wave PAW DFT, with a cutoff of 510 eV (around which the plane waves fade out), a 3×3 mesh of k-points centred on Γ, Gaussian smearing of 0.2 eV and a dipole correction. Each gas is one molecule in a box, at the same cutoff. Structures were converged on r²SCAN+rVV10's own forces, to 0.03 eV/Å unless a doubt says otherwise, by our optimiser, in which a learned potential only chooses the next point. Each energy is then a single point with a search for lower electronic states, magnetic ones included. The values in rev-vdW-DF2 and RPBE are such single points on r²SCAN+rVV10's structures, and not those methods' own minima or saddles. RPBE has no dispersion term, so can put a state that dispersion binds, as it does a large adsorbed molecule, far too high.", "search": "Paths were searched with the potential PET-MAD (PET-MAD-S 1.6, learned from r²SCAN without spin), with D3(BJ) added. From 2 choices of reacting atoms it relaxed 95 poses with the bonds half made, tried to climb from 2 of them to saddles, and drove the bonds from 10 other starts, and found 11 paths, repeats included. The choices were of these sorts: with Br pulled along the terrace; with Br pulled off the terrace. 2 of the lowest paths were then tried in DFT. Each saddle has a negative curvature in DFT, and was followed down on both sides. A lower path, or another reaction altogether, may exist. Beside those counts, a second search from 22 new starts, with another learned potential, offered DFT one further path. DFT's choice at that stage came from it. A further search with the first potential set a terrace's Br down all around the group, and pulled it in from 4 places where it came to rest. That gave no path, or none that looked clearly better, for DFT to follow. The path from those searches leaves out a move of over 1 Å on the terrace. So a learned potential tried 231 hops, turns and uptakes, in search of a whole route, with any minima that the terrace's symmetry or an exchange of like atoms relates taken as one. DFT sized 1 route, by a few steps of relaxation at new minima, and across the proposed modes of new saddles. The record gives the best that DFT then followed, with each saddle converged and followed down on both sides. Not every saddle's vibrations were calculated, and at those without, only a few directions were tested for a second negative curvature.", "zero_point_terms": "They are harmonic, from the vibrations of 9 atoms at and around the reacting bonds, with all the others held.", "warnings": "The optimiser's points go through the program's interface for dynamics, which can warn of a trajectory's energy whenever the search jumps to an unrelated structure. A real change of electronic state at a given structure shows against its single point, and is then listed as a doubt."}, "known_errors": ["This sort of step hasn't been checked against measurements. In a related check of 14 measured bonds of H, O, Cl and I atoms to metals, r²SCAN+rVV10 overbound by a mean 12% (28% in the four with a halogen), where RPBE erred by 5%.", "In 25 such steps whose site and path were searched again, from other seeds and harder, the barrier moved by a mean 0.09 eV (16%). It fell by 0.1 to 0.2 eV in four, and rose by 0.1 to 0.5 eV in six. ", "Energies are electronic ones, extrapolated to no smearing, with no zero-point, thermal or entropy terms and no spin–orbit coupling. They hold for this slab and coverage, and the slab's size wasn't varied for this case.", "The adatom stands for one that a step edge, an ion or earlier etching has supplied, and the cost of making it isn't included. Real metals often etch through a thicker reacted layer, or as dimers and trimers, which weren't calculated."], "doubts": ["The leaving molecule has an open shell, for which semilocal DFT without spin–orbit coupling is less sure. That bears only on the energies to the gas.", "Some of these results are doubtful; see the notes after them."], "reacting_bonds": {"mechanism_searched": "The adatom binds one more Br, which may also stay bound to the terrace. The path ends at the adsorbed AlBr₂, if that has a minimum, and the desorption is then given only as an energy.", "bonds_to_form": ["Al65–Br67"], "bonds_free_to_break_or_stay": ["Ru50–Br67", "Ru55–Br67", "Al61–Br67", "Al63–Br67"]}, "outcome": "Two saddles were found on the path. The step's largest rise is from the surface before the step to the products apart. The barrier's saddle is that of the approach across the terrace, with the new bond's atoms still 4.3 Å apart. At the path's end the new ligand is on 1 terrace atom.", "values": [{"quantity": "barrier", "definition": "The energy of saddle 2 less that of the surface before the step. It's the path's largest rise from a minimum to a later saddle.", "eV": {"r²SCAN+rVV10": 0.44, "rev-vdW-DF2": 0.44, "RPBE": 0.4}, "agreement": "The slab's 2 methods with dispersion span 0.00 eV, or 0% of r²SCAN+rVV10's value.", "zero_point_term_to_add_eV": {"r²SCAN+rVV10": 0.0}}, {"quantity": "largest rise", "definition": "Each method's own largest rise from one state to a later one, between the reactants and the products, among the states that it calculated. In r²SCAN+rVV10 it's from the surface before the step to the products apart.", "eV": {"r²SCAN+rVV10": 4.24, "rev-vdW-DF2": 3.97, "RPBE": 3.04}, "agreement": "The slab's 2 methods with dispersion span 0.27 eV, or 6% of r²SCAN+rVV10's value.", "zero_point_term_to_add_eV": {"r²SCAN+rVV10": -0.04}}, {"quantity": "reaction energy", "definition": "The energy of the products apart less that of the surface before the step. It's negative where the step releases energy. The surface after was relaxed from an earlier path's end, and may not be in its lowest form.", "eV": {"r²SCAN+rVV10": 4.24, "rev-vdW-DF2": 3.97, "RPBE": 3.04}, "agreement": "The slab's 2 methods with dispersion agree on the sign, and span 0.27 eV, or 6% of r²SCAN+rVV10's value. RPBE, without dispersion, has the same sign as r²SCAN+rVV10.", "zero_point_term_to_add_eV": {"r²SCAN+rVV10": -0.04}}, {"quantity": "reaction energy before anything leaves", "definition": "The energy of the path's end less that of the surface before the step. The path's end may not be the adsorbed product's lowest form.", "eV": {"r²SCAN+rVV10": 0.41, "rev-vdW-DF2": 0.44, "RPBE": 0.32}, "agreement": "The slab's 2 methods with dispersion agree on the sign, and span 0.03 eV, or 7% of r²SCAN+rVV10's value. RPBE, without dispersion, has the same sign as r²SCAN+rVV10.", "zero_point_term_to_add_eV": {"r²SCAN+rVV10": 0.0}}, {"quantity": "desorption energy of what leaves", "definition": "The energy of the products apart less that of the path's end. It includes the surface's relaxation afterwards, and no barrier to it was searched for. The path's end may not be the adsorbed product's lowest form.", "eV": {"r²SCAN+rVV10": 3.83, "rev-vdW-DF2": 3.53, "RPBE": 2.72}, "agreement": "The slab's 2 methods with dispersion agree on the sign, and span 0.30 eV, or 8% of r²SCAN+rVV10's value. RPBE, without dispersion, has the same sign as r²SCAN+rVV10.", "zero_point_term_to_add_eV": {"r²SCAN+rVV10": -0.03}}], "rate_constants": {"about": "log₁₀ of rates in s⁻¹ over one saddle at one site, by harmonic transition-state theory. Each takes its method's energies, and r²SCAN+rVV10's quantum vibrations of the atoms that the zero-point terms cover, with those under 50 cm⁻¹ raised to that. The spread is that of the methods with dispersion. It isn't the whole error, since tunnelling, other paths, anharmonic motion and the other atoms' entropy are left out. None is given where a barrier is too low for the theory, or from a molecule that the method binds by under 3kT. They haven't been checked against measurements, and aren't rates of growth or etching.", "tables": [{"of": "From the surface before the step over saddle 2. The products lie above this saddle, so the whole step can be far slower.", "rates": [{"celsius": 25, "log10_per_second": {"r²SCAN+rVV10": 4.8, "rev-vdW-DF2": 4.8, "RPBE": 5.5}, "spread_in_decades": 0.0}, {"celsius": 250, "log10_per_second": {"r²SCAN+rVV10": 8.0, "rev-vdW-DF2": 8.0, "RPBE": 8.4}, "spread_in_decades": 0.0}, {"celsius": 600, "log10_per_second": {"r²SCAN+rVV10": 9.7, "rev-vdW-DF2": 9.7, "RPBE": 9.9}, "spread_in_decades": 0.0}]}]}, "notes": ["Where two minima follow each other on the path, the saddle between them wasn't located. They can differ in conformation or in bonding.", "A separate search found no form of the adsorbed product that lies more than 0.05 eV below the path's end in r²SCAN+rVV10.", "In rev-vdW-DF2 the atoms' moments differ much from r²SCAN+rVV10's in the surface before the step, the surface after the step, saddle 1, saddle 2, intermediate 2 and the path's end.", "In RPBE the atoms' moments differ much from r²SCAN+rVV10's in the surface before the step, the surface after the step, saddle 1, saddle 2, intermediate 2 and the path's end."], "states": {"about": "All of these are r²SCAN+rVV10's, unless a key names another method. An atom's number is its place in the cell, and a bonded neighbour is any atom within about 1.3 times the sum of the covalent radii, which at a saddle can be a mere contact. Energies count from the surface before the step, with any arriving gas far away. An imaginary wavenumber is from DFT's curvature along a direction that the optimiser's model gave, so its size is a lower limit. Atoms' moments are Hirshfeld's. Where a molecule has no bound empty level, its LUMO is a state of its box. A d band's centre is taken from 10 eV below the Fermi level to 5 eV above. The dipole is the whole cell's, and is positive where its positive end is on top.", "in_order": [{"state": "the surface before the step", "is": "a minimum", "energy_eV": 0.0, "lengths_Å": {"Al65–Br67": 3.72, "Ru50–Br67": 2.58, "Ru55–Br67": 5.41, "Al61–Br67": 3.45, "Al63–Br67": 4.47}, "bonded_neighbours_Å": {"Ru50": "Al63 2.52, Al58 2.58, Al48 2.59, Al61 2.60, Al42 2.64, Al64 2.66, Br67 2.58, Ru56 2.95, Ru52 2.99, Ru34 3.01, Ru35 3.04", "Ru55": "Al61 2.56, Al47 2.56, Al63 2.58, Al62 2.58, Al60 2.58, Al45 2.59, Ru49 2.85, Ru39 2.95, Ru34 2.97, Ru53 3.07", "Al61": "Ru34 2.54, Ru40 2.54, Ru53 2.55, Ru55 2.56, Ru56 2.60, Ru50 2.60, Al45 2.90, Al48 2.95, Al63 2.96, Al59 2.96", "Al63": "Ru50 2.52, Ru49 2.55, Ru34 2.57, Ru52 2.57, Ru55 2.58, Ru36 2.58, Al42 2.95, Al61 2.96, Al57 2.99, Al47 3.03", "Al65": "Br66 2.25, Ru51 2.44, Ru49 2.44, Al64 2.80, Al57 2.84", "Br67": "Ru56 2.58, Ru50 2.58, Al64 2.73"}, "bader_charges_e": {"Ru50": -1.64, "Ru55": -1.82, "Al61": 1.79, "Al63": 1.77, "Al65": 1.83, "Br67": -0.5}, "moments_muB": {"cell": 0.89, "Ru50": -0.23, "Ru55": -0.1, "Al61": 0.0, "Al63": 0.01, "Al65": 0.0, "Br67": -0.03}, "work_function_eV": 5.28, "d_band_centres_from_the_fermi_level_eV": {"Ru50": -1.28, "Ru55": -1.22}, "cell's_moment_by_method_muB": {"r²SCAN+rVV10": 0.9, "rev-vdW-DF2": 0.0, "RPBE": 0.0}, "dipole_e_Å": -0.25}, {"state": "the path's start", "is": "a minimum", "energy_eV": 0.0, "lengths_Å": {"Al65–Br67": 3.72, "Ru50–Br67": 2.58, "Ru55–Br67": 5.41, "Al61–Br67": 3.45, "Al63–Br67": 4.47}}, {"state": "saddle 1", "is": "a saddle", "energy_eV": 0.39, "lengths_Å": {"Al65–Br67": 5.68, "Ru50–Br67": 2.59, "Ru55–Br67": 3.67, "Al61–Br67": 2.55, "Al63–Br67": 3.04}, "angles_deg": {"Ru50–Br67–Al65": 58, "Ru55–Br67–Al65": 140, "Al61–Br67–Al65": 102, "Al63–Br67–Al65": 108}, "imaginary_wavenumber_per_cm": 41, "bonded_neighbours_Å": {"Ru50": "Al58 2.53, Al64 2.58, Al48 2.58, Al63 2.60, Al42 2.61, Al61 2.67, Br67 2.59, Ru56 2.94, Ru35 2.99, Ru34 2.99, Ru52 3.01", "Ru55": "Al60 2.55, Al62 2.56, Al47 2.56, Al45 2.58, Al61 2.59, Al63 2.62, Ru49 2.86, Ru39 2.91, Ru34 2.99, Ru53 3.07", "Al61": "Ru53 2.54, Ru40 2.55, Ru34 2.56, Ru55 2.59, Ru56 2.63, Ru50 2.67, Br67 2.55, Al45 2.91, Al59 2.95, Al63 3.01, Al48 3.03", "Al63": "Ru49 2.54, Ru34 2.54, Ru36 2.56, Ru52 2.57, Ru50 2.60, Ru55 2.62, Al42 2.96, Al57 2.97, Al47 2.99, Al61 3.01", "Al65": "Br66 2.25, Ru51 2.44, Ru49 2.44, Al57 2.82, Al64 2.83", "Br67": "Al61 2.55, Ru50 2.59"}, "bader_charges_e": {"Ru50": -1.58, "Ru55": -1.77, "Al61": 1.95, "Al63": 1.83, "Al65": 1.83, "Br67": -0.61}, "moments_muB": {"cell": 0.78, "Ru50": -0.23, "Ru55": -0.15, "Al61": 0.0, "Al63": 0.01, "Al65": 0.0, "Br67": -0.01}, "work_function_eV": 5.28, "dipole_e_Å": -0.25, "other_bonds_since_the_reactants": "Ru56–Br67 and Al64–Br67 parted"}, {"state": "intermediate 1", "is": "a minimum", "energy_eV": 0.33, "lengths_Å": {"Al65–Br67": 5.02, "Ru50–Br67": 2.8, "Ru55–Br67": 2.9, "Al61–Br67": 2.59, "Al63–Br67": 2.6}, "other_bonds_since_the_reactants": "Ru56–Br67 and Al64–Br67 parted"}, {"state": "saddle 2", "is": "a saddle", "energy_eV": 0.44, "lengths_Å": {"Al65–Br67": 4.26, "Ru50–Br67": 3.65, "Ru55–Br67": 2.61, "Al61–Br67": 3.06, "Al63–Br67": 2.53}, "angles_deg": {"Ru50–Br67–Al65": 111, "Ru55–Br67–Al65": 87, "Al61–Br67–Al65": 131, "Al63–Br67–Al65": 72}, "imaginary_wavenumber_per_cm": 54, "bonded_neighbours_Å": {"Ru50": "Al58 2.55, Al63 2.56, Al48 2.56, Al64 2.57, Al42 2.58, Al61 2.64, Ru35 2.91, Ru56 2.93, Ru34 2.98, Ru52 3.03", "Ru55": "Al60 2.53, Al47 2.56, Al62 2.57, Al45 2.60, Al61 2.62, Al63 2.67, Br67 2.61, Ru49 2.84, Ru39 2.97, Ru34 2.98, Ru53 3.07", "Al61": "Ru34 2.54, Ru40 2.55, Ru56 2.56, Ru53 2.56, Ru55 2.62, Ru50 2.64, Al45 2.94, Al48 2.96, Al59 2.97, Al63 3.01", "Al63": "Br67 2.53, Ru52 2.53, Ru36 2.54, Ru34 2.55, Ru50 2.56, Ru49 2.61, Ru55 2.67, Al42 2.89, Al57 2.95, Al61 3.01, Al47 3.05", "Al65": "Br66 2.25, Ru51 2.40, Ru49 2.46, Al64 2.81, Al57 2.83", "Br67": "Al63 2.53, Ru55 2.61"}, "bader_charges_e": {"Ru50": -1.77, "Ru55": -1.6, "Al61": 1.81, "Al63": 1.97, "Al65": 1.83, "Br67": -0.6}, "moments_muB": {"cell": 1.06, "Ru50": -0.23, "Ru55": -0.1, "Al61": 0.01, "Al63": 0.0, "Al65": 0.0, "Br67": 0.0}, "work_function_eV": 5.21, "dipole_e_Å": -0.21, "other_bonds_since_the_reactants": "Ru56–Br67 and Al64–Br67 parted"}, {"state": "intermediate 2", "is": "a minimum", "energy_eV": 0.03, "lengths_Å": {"Al65–Br67": 3.36, "Ru50–Br67": 4.94, "Ru55–Br67": 2.53, "Al61–Br67": 4.15, "Al63–Br67": 3.13}, "bonded_neighbours_Å": {"Ru50": "Al63 2.54, Al48 2.56, Al42 2.57, Al61 2.58, Al58 2.58, Al64 2.59, Ru56 2.95, Ru35 2.96, Ru34 2.97, Ru52 3.00", "Ru55": "Br67 2.53, Al60 2.56, Al61 2.57, Al47 2.61, Al62 2.62, Al63 2.62, Al45 2.65, Ru49 2.92, Ru53 2.98, Ru39 3.03, Ru34 3.03", "Al61": "Ru34 2.57, Ru55 2.57, Ru40 2.57, Ru53 2.57, Ru56 2.58, Ru50 2.58, Al59 2.97, Al45 2.97, Al63 2.97, Al48 2.98", "Al63": "Ru36 2.53, Ru34 2.53, Ru50 2.54, Ru52 2.55, Ru49 2.60, Ru55 2.62, Al42 2.90, Al47 2.94, Al61 2.97, Al57 2.99", "Al65": "Br66 2.25, Ru51 2.38, Ru49 2.47, Al64 2.87, Al57 2.87", "Br67": "Ru55 2.53, Ru49 2.56"}, "bader_charges_e": {"Ru50": -1.85, "Ru55": -1.62, "Al61": 1.75, "Al63": 1.84, "Al65": 1.86, "Br67": -0.41}, "moments_muB": {"cell": 0.8, "Ru50": -0.19, "Ru55": -0.22, "Al61": 0.01, "Al63": 0.01, "Al65": 0.0, "Br67": -0.01}, "work_function_eV": 5.19, "dipole_e_Å": -0.19, "other_bonds_since_the_reactants": "Ru49–Br67 formed, and Ru56–Br67 and Al64–Br67 parted"}, {"state": "the path's end", "is": "a minimum", "energy_eV": 0.41, "lengths_Å": {"Al65–Br67": 2.46, "Ru50–Br67": 5.36, "Ru55–Br67": 3.49, "Al61–Br67": 4.98, "Al63–Br67": 3.47}, "bonded_neighbours_Å": {"Ru50": "Al63 2.54, Al48 2.56, Al58 2.57, Al42 2.59, Al61 2.59, Al64 2.59, Ru56 2.92, Ru34 2.97, Ru35 2.98, Ru52 3.03", "Ru55": "Al60 2.56, Al61 2.56, Al47 2.56, Al45 2.56, Al62 2.60, Al63 2.61, Ru49 2.88, Ru39 2.98, Ru34 2.98, Ru53 3.05", "Al61": "Ru55 2.56, Ru40 2.57, Ru34 2.58, Ru53 2.58, Ru56 2.59, Ru50 2.59, Al45 2.93, Al59 2.96, Al63 2.98, Al48 3.00", "Al63": "Ru50 2.54, Ru34 2.54, Ru36 2.54, Ru52 2.57, Ru49 2.58, Ru55 2.61, Al42 2.90, Al47 2.97, Al61 2.98, Al57 3.00", "Al65": "Br66 2.26, Br67 2.46, Ru51 2.45, Ru49 2.52, Al64 2.88, Al57 2.94", "Br67": "Al65 2.46, Ru49 2.63"}, "bader_charges_e": {"Ru50": -1.85, "Ru55": -1.82, "Al61": 1.73, "Al63": 1.79, "Al65": 1.97, "Br67": -0.63}, "moments_muB": {"cell": 1.17, "Ru50": -0.22, "Ru55": -0.1, "Al61": 0.01, "Al63": 0.01, "Al65": 0.0, "Br67": 0.0}, "work_function_eV": 5.22, "dipole_e_Å": -0.22, "other_bonds_since_the_reactants": "Ru49–Br67 formed, and Ru56–Br67 and Al64–Br67 parted"}, {"state": "the surface after the step", "is": "a minimum", "bonded_neighbours_Å": {"Ru50": "Al48 2.57, Al58 2.58, Al42 2.58, Al63 2.58, Al61 2.58, Al64 2.58, Ru56 2.97, Ru35 2.97, Ru34 2.97, Ru52 2.98", "Ru55": "Al47 2.58, Al60 2.58, Al61 2.58, Al45 2.58, Al63 2.58, Al62 2.58, Ru39 2.97, Ru49 2.97, Ru34 2.97, Ru53 2.98", "Al61": "Ru40 2.56, Ru34 2.56, Ru55 2.58, Ru53 2.58, Ru56 2.58, Ru50 2.58, Al45 2.97, Al48 2.97, Al63 2.98, Al59 2.98", "Al63": "Ru34 2.56, Ru36 2.56, Ru52 2.58, Ru50 2.58, Ru49 2.58, Ru55 2.58, Al42 2.96, Al47 2.97, Al61 2.98, Al57 2.98"}, "bader_charges_e": {"Ru50": -1.83, "Ru55": -1.82, "Al61": 1.72, "Al63": 1.72}, "moments_muB": {"cell": 0.0, "Ru50": -0.3, "Ru55": -0.3, "Al61": 0.01, "Al63": 0.01}, "work_function_eV": 4.83, "cell's_moment_by_method_muB": {"r²SCAN+rVV10": 0.0, "rev-vdW-DF2": 0.0, "RPBE": 0.0}, "dipole_e_Å": 0.0}, {"state": "the leaving gas", "is": "a molecule of AlBr₂", "lengths_Å": {"Al65–Br67": 2.26}, "bonded_neighbours_Å": {"Al65": "Br66 2.26, Br67 2.26", "Br67": "Al65 2.26"}, "bader_charges_e": {"Al65": 1.56, "Br67": -0.78}, "moments_muB": {"molecule": 1.0, "Al65": 0.75, "Br66": 0.13, "Br67": 0.13}, "homo_lumo_gap_eV": {"r²SCAN+rVV10": 2.19}}]}, "structures": {"about": "Positions in Å of the reacting groups and the atoms that hold them, with the vacuum along +z. The minima and saddles are r²SCAN+rVV10's. The slab is periodic in its plane, so two bonded atoms may be printed a cell apart.", "the path's start": "Ru49 2.90 4.23 12.32; Ru50 -0.01 8.39 12.37; Ru51 6.03 4.23 12.32; Ru55 0.05 4.20 12.27; Ru56 2.99 -0.03 12.37; Al57 4.46 6.31 12.27; Al61 -1.49 6.24 12.24; Al63 1.47 6.35 12.29; Al64 4.47 2.18 12.26; Al65 4.46 4.21 14.18; Br66 4.46 4.31 16.43; Br67 -1.49 8.92 14.42", "saddle 1": "Ru49 2.90 4.21 12.32; Ru50 -0.02 8.43 12.33; Ru51 6.03 4.21 12.32; Ru55 0.04 4.15 12.27; Ru56 3.00 0.00 12.29; Al57 4.46 6.28 12.28; Al61 -1.51 6.22 12.29; Al63 1.49 6.32 12.28; Al64 4.47 2.14 12.25; Al65 4.46 4.20 14.19; Br66 4.44 4.14 16.43; Br67 -0.49 7.04 14.47", "saddle 2": "Ru49 2.89 4.20 12.37; Ru50 -0.01 8.47 12.28; Ru51 6.04 4.21 12.32; Ru55 0.05 4.19 12.31; Ru56 3.01 -0.01 12.29; Al57 4.46 6.28 12.28; Al61 -1.50 6.30 12.26; Al63 1.51 6.42 12.27; Al64 4.45 2.15 12.27; Al65 4.54 4.20 14.20; Br66 4.36 4.22 16.44; Br67 0.52 5.60 14.45", "the path's end": "Ru49 2.89 4.20 12.44; Ru50 -0.03 8.40 12.29; Ru51 6.03 4.22 12.33; Ru55 0.00 4.21 12.30; Ru56 3.00 0.00 12.29; Al57 4.48 6.28 12.26; Al61 -1.50 6.28 12.29; Al63 1.48 6.36 12.25; Al64 4.48 2.13 12.26; Al65 4.58 4.16 14.30; Br66 5.72 3.96 16.24; Br67 2.23 4.36 14.98"}, "notes_on_the_results": {"doubts": ["In r²SCAN+rVV10 this slab is slightly lower with weak magnetic moments, which may be an artefact of the functional.", "The program warned of the electronic state or energy of intermediate 2 (unconfirmed state)."]}, "run_times": ["search for an adatom's site with the learned potential PET-MAD and D3(BJ), 2 runs (67 atoms): 250 to 306 s each on 16 vCPUs (Intel Xeon).", "r²SCAN+rVV10 relaxation, with the learned potential PET-MAD choosing the steps, 8 runs (64 to 67 atoms): 99 to 3,191 s each on 16 vCPUs (AMD EPYC, AMD EPYC 9755, Intel Xeon).", "r²SCAN+rVV10 single point, with a search for lower electronic states, 15 runs (64 to 67 atoms): 755 to 2,330 s each on 16 vCPUs (AMD EPYC, AMD EPYC 9755, Intel Xeon, Intel Xeon Platinum 8488C).", "r²SCAN+rVV10 relaxations of a molecule in the DFT code, from several shapes and spins (3 atoms): 226 s on 8 vCPUs (AMD EPYC).", "search for the step's paths with the learned potential PET-MAD and D3(BJ) (67 atoms): 163 s on 16 vCPUs (Intel Xeon).", "starts for a second search with the learned potential PET-MAD and D3(BJ) (67 atoms): 149 s on 8 vCPUs (AMD EPYC).", "searches for saddles and their ends with a learned potential, and not DFT, 6 runs (67 atoms): 13 to 62 s each on one shared H100.", "single points on a second search's paths with the learned potential PET-MAD and D3(BJ) (67 atoms): 52 s on 4 vCPUs (AMD EPYC).", "r²SCAN+rVV10 search for saddles and their ends in the DFT code, with the learned potential PET-MAD choosing the steps, 2 runs (67 atoms): 4,978 to 13,058 s each on 16 vCPUs (Intel Xeon).", "r²SCAN+rVV10 relaxation of a molecule in the DFT code, with the learned potential PET-MAD choosing the steps, 2 runs (3 atoms): 42 to 125 s each on 8 vCPUs (AMD EPYC, Intel Xeon).", "r²SCAN+rVV10 single point of a molecule in the DFT code, with a search for lower electronic states, 2 runs (3 atoms): 31 to 83 s each on 8 vCPUs (AMD EPYC, Intel Xeon).", "rev-vdW-DF2 single point of a molecule in the DFT code, with a search for lower electronic states (3 atoms): 72 s on 8 vCPUs (Intel Xeon).", "RPBE single point of a molecule in the DFT code, with a search for lower electronic states (3 atoms): 35 s on 8 vCPUs (Intel Xeon).", "rev-vdW-DF2 single point, with a search for lower electronic states, 3 runs (67 atoms): 206 to 271 s each on 16 vCPUs (AMD EPYC 9755, Intel Xeon).", "RPBE single point, with a search for lower electronic states, 3 runs (67 atoms): 145 to 309 s each on 16 vCPUs (AMD EPYC, Intel Xeon, Intel Xeon 6975P-C).", "rev-vdW-DF2 single points on 3 structures in the DFT code, with a search for lower electronic states, 2 runs (67 atoms): 344 to 885 s each on 16 vCPUs (AMD EPYC, AMD EPYC 9755).", "RPBE single points on 3 structures in the DFT code, with a search for lower electronic states, 2 runs (67 atoms): 457 to 837 s each on 16 vCPUs (AMD EPYC, AMD EPYC 9755).", "r²SCAN+rVV10 force constants by finite differences in the DFT code, 7 runs (64 to 67 atoms): 1,303 to 8,531 s each on 16 vCPUs (AMD EPYC, AMD EPYC 9755, Intel Xeon).", "r²SCAN+rVV10 force constants by finite differences in the DFT code (3 atoms): 303 s on 8 vCPUs (Intel Xeon).", "search for paths from an adatom's other sides with the learned potential PET-MAD and D3(BJ) (67 atoms): 379 s on 16 vCPUs (AMD EPYC).", "relaxations with a learned potential, and not DFT (67 atoms): 1 s on one shared H100.", "r²SCAN+rVV10 rough relaxation of a proposed saddle across its mode in the DFT code, with the learned potential PET-MAD choosing the steps, 4 runs (67 atoms): 545 to 3,499 s each on 16 vCPUs (AMD EPYC 9755).", "r²SCAN+rVV10 rough relaxation of a proposed minimum in the DFT code, with the learned potential PET-MAD choosing the steps, 3 runs (67 atoms): 602 to 1,301 s each on 16 vCPUs (AMD EPYC 9755)."]}